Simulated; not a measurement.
{"formula": "ScRuIr2B", "space_group": "P4/mmm", "property": "Mössbauer parameters", "of": {"nucleus": "99Ru"}, "method": {"name": "r²SCAN", "program": "dft", "known_error": "In our tests its isomer shifts missed 11 measured ones by 0.06 mm/s on average, of a range of 1.9."}, "notes": ["The parameters are for atoms at rest. Velocities are for the γ ray of 89.4 keV. The coupling is eQVzz, for the excited level's tabulated quadrupole moment Q of +231 mb (Stone, IAEA, INDC(NDS)-0833, 2021).", "The isomer shift is against Ru metal, from the density at the nucleus by a straight line that is fitted to the measured shifts of 11 sites. Four of those are complex ions, which we calculated in salts of our own choice. We haven't compared this nucleus's calculated couplings with measured ones.", "Spin–orbit coupling is left out, which can move the gradients at and beside Ir. In our tests it moved some heavy elements' by next to nothing, and Bi's in Bi₂Se₃ by over half."], "values": {"sites": {"Ru": {"isomer_shift_mm_per_s": -0.38, "quadrupole_coupling_mm_per_s": -0.34, "Vzz_1e21_V_per_m2": -4.33, "asymmetry": 0, "Vzz_axis": "along c (towards a neighbouring B)"}}}, "structure": {"cell": {"a": 4.087, "c": 4.135}, "sites": [["Sc", "1a", 0, 0, 0], ["Ru", "1c", 0.5, 0.5, 0], ["Ir", "2e", 0, 0.5, 0.5], ["B", "1d", 0.5, 0.5, 0.5]], "relaxed_in": "r²SCAN", "starting_structure": "a calculated one from the Alexandria database"}, "ground_state": {"method": "r²SCAN", "program": "dft", "energy_above_hull_meV_per_atom": 87, "magnetic_order": "none"}, "notes_on_the_results": {"notes": ["By Löwdin's projections, Ru's d orbitals hold 7.36 electrons, and dxy + dx²−y² − (dxz + dyz)/2 − dz² is +0.34, with z along the axis of Vzz. These counts move charge from anions to cations, so they compare only between sites with like neighbours, and to about 0.03 electron. A positive imbalance makes Vzz more positive, but uneven p orbitals, which aren't counted, often outweigh it."]}, "run_times": {"this_property": ["r²SCAN single point with electric field gradients, 2 runs (5 atoms): 27 s (2,560 k-points) and 46 s (5,488 k-points) on 4 vCPUs (Intel Xeon).", "r²SCAN single point (5 atoms, 1,296 k-points): 19 s on 4 vCPUs (Intel Xeon).", "Together these used 6.1 vCPU-minutes."]}}